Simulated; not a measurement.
{"formula": "Ba3Sr2Ti5O15", "space_group": "C2/m", "property": "the band gap in the modified Becke–Johnson potential, a semilocal stand-in for a hybrid", "method": {"name": "the mBJ potential, starting from the crystal as relaxed in r²SCAN", "program": "VASP 6.6.1", "run_in": "mBJ", "in_general": "Tran and Blaha's potential (2009) is made for gaps. It is self-consistent on the ground state's structure and magnetic order, without spin–orbit coupling. In our tests against measured gaps, it erred by 0.2 eV without bias for 29 common s–p semiconductors, where r²SCAN was 0.55 too low. mBJ averaged 0.7 too low for wide-gap insulators, 0.4 for empty d shells and 1.3 for copper(I). Open d shells can be far off. VASP gives the potential and its levels, and our own scripts find the band edges.", "caveats": ["The authors of mBJ fitted its two parameters to the measured band gaps of 23 solids, and this crystal may have been among them.", "The real crystal has Ba and Sr at random. This is an ordered model of it, in a supercell of five formula units, which isn't cubic."]}, "structure": {"cell": {"a": 16.79, "b": 5.602, "c": 6.861, "beta": 105.8}, "sites": [["Ba", "2a", 0, 0, 0], ["Ba", "4i", 0.4002, 0, 0.6016], ["Sr", "4i", 0.1997, 0, 0.8006], ["Ti", "2c", 0, 0, 0.5], ["Ti", "4i", 0.2011, 0, 0.2999], ["Ti", "4i", 0.3978, 0, 0.0995], ["O", "2b", 0, 0.5, 0], ["O", "4f", 0.25, 0.25, 0.5], ["O", "4i", 0.1006, 0, 0.3996], ["O", "4i", 0.2994, 0, 0.1989], ["O", "8j", 0.0523, 0.2475, 0.7002], ["O", "8j", 0.1533, 0.2504, 0.0971]], "relaxed_in": "r²SCAN", "starting_structure": "a guess, made by putting Sr on some of the Ba sites of a supercell of BaTiO3"}, "values": {"band_gap_in_mBJ_in_eV": 2.58, "excess_of_the_least_direct_gap_over_the_band_gap_in_mBJ_in_eV": 0.1}, "notes_on_the_results": {"notes": ["Band gap in mBJ, by VASP, on the structure that r²SCAN gave: 2.58 eV, indirect, from the zone-boundary point k = (1, 0, −0.5) to Γ. The least direct gap is 2.68 eV, at a point near k = (0.1, 0.06, 0.12). Here k is in the reciprocal axes of the conventional cell.", "The potential's strength c, which follows from the cell's mean of |∇ρ|/ρ, is 1.39. Becke and Johnson's own potential has c = 1.", "Band gap in r²SCAN itself, by our DFT code in the ground state: 2.20 eV, indirect, from the zone-boundary point k = (1, 0, −0.5) to Γ."]}, "run_times": {"this_calculation": ["VASP, mBJ ground state and band-edge search (25 atoms, 36 k-points): 25 min on 16 vCPUs (AMD EPYC)."]}}